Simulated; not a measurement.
{"conductor": "WSi2 (C11b)", "grain_boundary": "asymmetric 50° boundary (-3 0 1)/(-5 -1 8)", "series": ["Asymmetric high-angle grain boundaries in WSi2 (C11b)"], "method_of_the_energies": "Plane-wave PAW DFT in our DFT code, at 0 K, without vibrations or spin–orbit coupling. The periodic cell has 186 atoms, and two boundaries about 17 Å apart, which an inversion makes alike. r²SCAN relaxed its atoms (to 0.015 eV/Å, on a coarser mesh, and without the program's test for saddles) and its third vector. The energies are single points on a mesh of 28 k-points in the whole zone, in a single layer along the normal, with a Gaussian smearing of 0.15 eV extrapolated to none, and with the search for lower electronic states on. Those in PBEsol and RPBE are on r²SCAN's structures, scaled evenly to each method's own bulk volume. The plane waves fade out smoothly around 450 eV in r²SCAN, 450 eV in PBEsol and 450 eV in RPBE. The boundary's energy is the excess over the perfect crystal, strained as each grain is, on the same k-points in the plane, so that much of their error cancels.", "method_of_the_resistance": "Landauer transmission at zero bias between two semi-infinite perfect crystals, from plane-wave PAW DFT in our DFT code, in r²SCAN, PBEsol, LAK (the meta-GGA of Lebeda, Aschebrock and Kümmel) and PBEsol+SOC (with spin–orbit coupling), all on one structure. The junction's potential comes from a slab of 321 atoms, with about 20 Å or more of each crystal, k-points that span 38 Å or more, a Gaussian smearing of 0.1 eV and no search for lower electronic states. Each crystal's potential comes from a bulk run of its own. The plane waves fade out smoothly around 330 eV in r²SCAN, 330 eV in PBEsol, 570 eV in LAK and 330 eV in PBEsol+SOC. The conductance per area, G, is averaged over the electrons' energies at 300 K, with the atoms at rest, and is summed over 170 inequivalent k-points in r²SCAN, on a fixed mesh of 24×14. With G₁ and G₂ the perfect crystals' ballistic conductances, the specific resistance is 1/G − (1/G₁ + 1/G₂)/2, a formula that takes the arriving electrons' directions to be randomised. 1 fΩ m² is 10⁻¹⁵ Ω m². The junction is one boundary of the periodic cell, cut midway to the next on each side, and not relaxed again. The program's second, refined self-consistent run was left out.", "structure_found_by": "Learned potentials only proposed the structures. 4 independent searches, and one more from their best, made 13,129 trials on the learned PET-MAD-XS, many with annealing, that varied the grains' slide and the boundary's number of atoms, and exchanged unlike atoms, at the crystal's own composition. The learned PET-MAD ranked the best, and another learned potential annealed the lowest again. r²SCAN relaxed 17 candidates, and this is the lowest that ended soundly, as the relaxation's mesh ranked them. No larger repeat was tried, and the search kept the boundary to a layer about 10 Å thick.", "tests": "These tests began from our usual meshes, which have a single layer of k-points along the normal. We tested one randomly drawn high-angle boundary in each of nine conductors, in r²SCAN. Grains about 1.7 times as thick changed the energy by at most 3%. Outside MoSi2, they changed the resistance by 4% in Cu and by under 2% in the rest. In six, 18 Å of each crystal in place of 11, and a finer sum over k-points, each changed the resistance by under 1%. MoSi2's changed by 7% with a longer slab and by 2% with a finer sum. Searches twice as long, from other seeds, changed the energy by at most 1.9% for eight boundaries in elemental metals and eight in compounds, but two of their resistances by 5 and 9%. For one boundary each in CoAl, RhAl, IrAl, NiSi and NiSi2, 22 Å of each crystal in place of 15 changed the resistance by at most 0.4%, though a crystal's potential had strayed by up to 0.5 eV. On 15 ordered grain boundaries in 11 conductors, 25 Å of each crystal in the slab changed the resistance by at most 0.5%. As a second code, SIESTA with TBtrans repeated 21 of our smaller general boundaries and faults in PBEsol, on the same structures and by the same formula. Of those, 9 had guests, and all were drawn at random. Our DFT code's whole resistance differed from SIESTA's by a median 0.9%, and by at most 19%.", "lab_check": "We found no usable measurement of the resistance of a boundary or fault in such a compound. On elemental metals' clean boundaries this method missed its lab check, as in earlier studies, since real polycrystals resisted up to several times as much. These energies haven't been compared with measurements.", "geometry": {"chosen": "At random, from the boundaries with unlike planes on the two sides that fit a small periodic cell, are turned by over 15° and lie over 10° from a symmetric one. It stands for a general boundary, but isn't a draw from a real film's.", "lower grain": {"plane": "(-3 0 1)", "along_x": "[0 -1 0]"}, "upper grain": {"plane": "(-5 -1 8)", "along_x": "[-1 -3 -1]"}, "disorientation_deg": 50, "that_smallest_equivalent_rotation's_axis_from_the_boundary's_normal_deg": 34, "largest_strain_of_either_grain_in_the_plane_percent": 0.31, "r²SCAN_lattice_constants_A": [3.212, 3.212, 7.804]}, "doubts": ["Some of these results are doubtful; see the notes after them."], "energy_J_m2": {"r²SCAN": 2.32, "PBEsol": 2.33, "RPBE": 2.06}, "resistance": {"r²SCAN": {"specific_resistance_fOhm_m2": 61.1, "conductance_per_fOhm_m2": 0.01469, "perfect_crystal's_ballistic_conductance_per_fOhm_m2": {"lower grain": 0.134, "upper grain": 0.152}, "percent_of_channels_reflected": {"lower grain": 89.1, "upper grain": 90.4}, "percent_that_must_reflect_for_want_of_a_channel_at_the_same_wavevector_of_this_cell": {"lower grain": 53.0, "upper grain": 58.0}, "change_in_the_resistance_on_every_other_k_point_percent": -7.4}, "PBEsol": {"specific_resistance_fOhm_m2": 44.7, "conductance_per_fOhm_m2": 0.01948, "perfect_crystal's_ballistic_conductance_per_fOhm_m2": {"lower grain": 0.14, "upper grain": 0.164}, "percent_of_channels_reflected": {"lower grain": 86.1, "upper grain": 88.1}, "percent_that_must_reflect_for_want_of_a_channel_at_the_same_wavevector_of_this_cell": {"lower grain": 49.0, "upper grain": 56.0}, "change_in_the_resistance_on_every_other_k_point_percent": -6.9}, "LAK": {"specific_resistance_fOhm_m2": 67.8, "conductance_per_fOhm_m2": 0.01333, "perfect_crystal's_ballistic_conductance_per_fOhm_m2": {"lower grain": 0.132, "upper grain": 0.146}, "percent_of_channels_reflected": {"lower grain": 89.9, "upper grain": 90.9}, "percent_that_must_reflect_for_want_of_a_channel_at_the_same_wavevector_of_this_cell": {"lower grain": 54.0, "upper grain": 59.0}, "change_in_the_resistance_on_every_other_k_point_percent": -7.3}, "PBEsol+SOC": {"specific_resistance_fOhm_m2": 40.9, "conductance_per_fOhm_m2": 0.02097, "perfect_crystal's_ballistic_conductance_per_fOhm_m2": {"lower grain": 0.136, "upper grain": 0.159}, "percent_of_channels_reflected": {"lower grain": 84.6, "upper grain": 86.8}, "percent_that_must_reflect_for_want_of_a_channel_at_the_same_wavevector_of_this_cell": {"lower grain": 48.0, "upper grain": 56.0}, "change_in_the_resistance_on_every_other_k_point_percent": -4.7}}, "its_range_across_methods_as_percent_of_their_mean": 50.2, "resistivity_that_one_such_boundary_across_a_line_every_10_nm_would_add_uOhm_cm": {"r²SCAN": 611, "PBEsol": 447, "LAK": 678, "PBEsol+SOC": 409}, "resistance_over_that_of_a_wall_that_scatters_every_electron_at_random": {"r²SCAN": 8.7, "PBEsol": 6.8, "LAK": 9.4, "PBEsol+SOC": 6.0}, "copper_by_the_same_methods": {"of": "the mean of six asymmetric high-angle grain boundaries", "specific_resistance_fOhm_m2": {"r²SCAN": 0.185, "PBEsol": 0.184, "LAK": 0.19}, "this_one's_over_that": {"r²SCAN": 330, "PBEsol": 240, "LAK": 360}}, "another_form_of_this_boundary": {"about": "In r²SCAN, the highest form on which one of the searches ended, as the relaxation's mesh ranked them.", "energy_J_m2": 2.37, "specific_resistance_fOhm_m2": 40.7}, "the_boundary": {"about": "In r²SCAN, against the perfect crystal with as many atoms. An atom is disturbed if its dozen or so nearest neighbours lie, as a root mean square, over 0.26 Å from their places on either side, where one of the wrong element counts as missing.", "repeat's_area_A2": 76.0, "excess_volume_A3_per_A2": 0.56, "disturbed_atoms_per_nm2": 40.8, "thickness_of_their_layer_A": 6.8, "change_in_pairs_within_2.92_A_per_nm2": {"Si–Si": -11.8, "Si–W": -18.4, "W–W": 1.3}, "shortest_distances_A": {"Si–Si": {"here": 2.26, "in_the_bulk": 2.58}, "Si–W": {"here": 2.46, "in_the_bulk": 2.61}, "W–W": {"here": 2.8, "in_the_bulk": 3.21}}, "roomiest_hole's_distance_to_its_atoms_A": {"here": 2.38, "in_the_bulk": 1.74}}, "structure": {"repeat_in_the_plane_A": [[6.4136, 0.0, 0.0], [-1.5696, 11.8461, 0.0]], "lower_crystal": {"fills_the_heights_below_A": -0.178, "vectors_A": [[-3.2068, 0.0, 0.0], [1.5696, -11.8461, 0.0], [1.5917, -4.0947, 1.0604]], "atoms_A": [["W", -4.025, -5.923, 0.0], ["Si", -4.018, -3.327, 0.355], ["Si", -4.011, -0.767, 0.705]]}, "atoms_between_A": [["W", 0.82, 5.923, -0.001], ["W", 4.024, 5.923, 0.001], ["Si", 4.035, 8.514, 0.359], ["Si", 0.832, 8.512, 0.36], ["Si", 4.041, 11.08, 0.71], ["Si", 0.835, 11.081, 0.71], ["W", 5.613, 1.83, 1.053], ["W", 2.408, 1.832, 1.053], ["Si", 2.418, 4.427, 1.417], ["Si", 5.621, 4.425, 1.419], ["Si", -0.779, 6.988, 1.768], ["Si", 2.426, 6.988, 1.779], ["W", -0.772, 9.581, 2.114], ["W", 2.436, 9.576, 2.124], ["Si", 4.008, 0.327, 2.472], ["Si", 0.796, 0.326, 2.473], ["Si", 0.803, 2.896, 2.814], ["Si", 4.008, 2.896, 2.823], ["W", 0.814, 5.493, 3.169], ["W", 4.024, 5.491, 3.176], ["Si", 4.064, 8.076, 3.547], ["Si", 0.822, 8.074, 3.562], ["Si", 0.836, 10.648, 3.874], ["Si", 4.055, 10.636, 3.9], ["W", 5.609, 1.391, 4.206], ["W", 2.392, 1.382, 4.212], ["Si", 2.391, 3.986, 4.588], ["Si", 5.616, 3.995, 4.588], ["Si", -0.775, 6.583, 4.985], ["Si", 2.428, 6.574, 4.988], ["W", 2.462, 9.133, 5.273], ["W", -0.73, 9.134, 5.307], ["Si", 2.441, 11.736, 5.611], ["Si", -0.798, 11.696, 5.67], ["Si", 3.959, 2.497, 5.975], ["Si", 0.79, 2.482, 6.037], ["W", 0.807, 5.061, 6.258], ["W", 4.013, 5.082, 6.299], ["Si", 4.104, 7.713, 6.732], ["Si", 0.88, 7.616, 6.743], ["Si", 1.009, 10.241, 7.018], ["W", 2.382, 1.022, 7.281], ["W", 5.51, 0.938, 7.3], ["Si", 3.729, 10.15, 7.351], ["Si", 5.589, 3.599, 7.499], ["Si", 2.39, 3.703, 7.767], ["Si", 4.848, 6.128, 8.514], ["Si", -0.65, 11.307, 8.519], ["W", -0.474, 8.763, 8.637], ["Si", 3.869, 1.555, 9.167], ["W", 2.068, 10.844, 9.299], ["Si", 1.911, 8.17, 9.487], ["Si", -0.229, 3.576, 9.68], ["W", 6.134, 1.023, 10.032], ["Si", 2.26, 5.698, 10.046], ["Si", 4.389, 10.237, 10.172], ["W", 2.144, 3.089, 10.343], ["Si", 4.551, 7.705, 10.521], ["Si", 2.076, 0.486, 10.705], ["W", 4.547, 5.173, 10.966], ["Si", 0.462, 9.743, 10.991], ["Si", 4.534, 2.604, 11.274], ["W", 0.502, 7.206, 11.45], ["Si", 2.906, 11.813, 11.616], ["Si", 0.538, 4.679, 11.746], ["W", 2.877, 9.212, 11.91], ["Si", 0.525, 2.041, 12.177], ["Si", 2.908, 6.656, 12.307], ["W", -1.111, 11.259, 12.502], ["Si", 2.914, 4.079, 12.636], ["Si", -1.121, 8.694, 12.818], ["W", 2.888, 1.488, 13.02], ["Si", 5.308, 6.114, 13.182], ["Si", 1.285, 10.734, 13.349], ["W", 5.316, 3.538, 13.569], ["Si", 1.281, 8.142, 13.685], ["Si", 5.291, 0.946, 13.906], ["W", 1.299, 5.574, 14.09], ["Si", 3.704, 10.184, 14.227], ["Si", 1.295, 3.002, 14.435], ["W", 3.701, 7.624, 14.604], ["Si", 1.288, 0.395, 14.765], ["Si", 3.698, 5.038, 14.96], ["W", -0.299, 9.662, 15.132], ["Si", 3.71, 2.446, 15.297], ["Si", -0.308, 7.084, 15.486], ["W", 2.115, 11.704, 15.652], ["Si", -0.297, 4.491, 15.834], ["Si", 2.102, 9.126, 16.015], ["W", 6.104, 1.904, 16.192], ["Si", 2.109, 6.534, 16.358], ["Si", 4.52, 11.171, 16.546], ["W", 2.101, 3.949, 16.724], ["Si", 4.518, 8.577, 16.888]], "upper_crystal": {"fills_the_heights_above_A": 16.983, "vectors_A": [[-6.4136, 0.0, 0.0], [1.5696, -11.8461, 0.0], [2.4138, 2.0434, 0.5292]], "atoms_A": [["W", 2.857, -6.265, 14.072], ["Si", 1.258, -4.759, 15.489], ["Si", -0.319, -3.271, 16.888]]}}, "notes_on_the_results": {"doubts": ["Fewer than two of the independent searches ended on a form that r²SCAN puts within 0.03 J/m² of this one, so a lower one may well exist.", "This conductor has so few channels that over a quarter find none across the boundary at the same wavevector of this repeat. A boundary with no short repeat may resist quite differently.", "In r²SCAN, PBEsol, LAK and PBEsol+SOC: a crystal has few channels. "]}, "run_times": ["r²SCAN relaxation of the bulk, in our DFT code (3 atoms): 50 s on 16 vCPUs (AMD EPYC).", "r²SCAN relaxation of the two strained crystals, in our DFT code (3 atoms): 324 s on 16 vCPUs (Intel Xeon 6975P-C).", "search for the boundary's low forms, on the learned potentials PET-MAD-XS and PET-MAD, 5 runs: 5,463 to 5,491 s each on 32 vCPUs (AMD EPYC, Intel Xeon).", "anneals by molecular dynamics, and relaxations with a learned potential, and not DFT, 3 runs (180 to 186 atoms): 598 to 716 s each on one shared H100.", "r²SCAN relaxation of a form of the boundary, in our DFT code, 17 runs (180 to 186 atoms): 13 to 27 s each on one H100.", "r²SCAN single points of the grains' perfect crystals, in our DFT code, 2 runs (3 atoms): 7 to 12 s each on one H100.", "r²SCAN single point of the bicrystal, in our DFT code, 2 runs (186 atoms): 42 to 46 s each on one H100.", "PBEsol relaxation of the bulk, in our DFT code (3 atoms): 18 s on one H200.", "PBEsol single point of the bicrystal, in our DFT code (186 atoms): 22 s on one H100.", "PBEsol single points of the grains' perfect crystals, in our DFT code (3 atoms): 14 s on one H100.", "RPBE relaxation of the bulk, in our DFT code (3 atoms): 15 s on one H200.", "RPBE single point of the bicrystal, in our DFT code (186 atoms): 22 s on one H100.", "RPBE single points of the grains' perfect crystals, in our DFT code (3 atoms): 19 s on one H100.", "r²SCAN transmission in our DFT code, 2 runs (321 atoms): 189 to 203 s each on one H100.", "PBEsol transmission in our DFT code (321 atoms): 207 s on one H100.", "LAK transmission in our DFT code (321 atoms): 267 s on one H100.", "PBEsol+SOC transmission in our DFT code (321 atoms): 1,607 s on one H100."]}